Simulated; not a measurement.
{"formula": "Cs3Cu5O4", "space_group": "P2_1/c", "property": "Bader charges", "method": {"name": "r²SCAN, with Bader's analysis of the density", "program": "our DFT code", "known_error": "In our tests on over 100 crystals, our DFT code's and VASP's mean charges of an element differed by 0.01 e in the median, and by about 0.3 e at most, in perchlorates, where our DFT code's match a calculation with all the electrons."}, "notes": ["Sites are numbered by element in the order of the structure's list, and are given only where an element's atoms differ by 0.05 e or more.", "A Bader charge is not an oxidation state: in a salt it's usually smaller, and in an alloy it also counts how the atoms share the space.", "Our own script averages the atoms' charges, and gives any maximum of the density on a bond between two like atoms of a non-metal or metalloid to those atoms.", "The remaining notes are on the crystal's structure and ground state.", "r²SCAN puts Cu's and Ag's filled d levels too high, so such a compound's gap is typically 0.8 to 1.5 eV too narrow, and can close."], "structure": {"cell": {"a": 10.338, "b": 7.524, "c": 14.801, "beta": 106.24}, "sites": [["Cs", "4e", 0.1037, 0.1704, 0.0932], ["Cs", "4e", 0.2764, 0.7011, 0.0817], ["Cs", "4e", 0.3209, 0.0899, 0.8917], ["Cu", "4e", 0.0665, 0.074, 0.3711], ["Cu", "4e", 0.0643, 0.68, 0.74], ["Cu", "4e", 0.2941, 0.5662, 0.8562], ["Cu", "4e", 0.4295, 0.0445, 0.2329], ["Cu", "4e", 0.4716, 0.2057, 0.6276], ["O", "4e", 0.0044, 0.2072, 0.8852], ["O", "4e", 0.1339, 0.6518, 0.8676], ["O", "4e", 0.3995, 0.0742, 0.1074], ["O", "4e", 0.4597, 0.021, 0.3596]], "relaxed_in": "r²SCAN", "starting_structure": "a measured one from the Crystallography Open Database"}, "values": {"mean_charges_e": {"Cs": 0.81, "Cu": 0.46, "O": -1.18}, "charges_of_unlike_sites_e": {"O1": -1.21, "O2": -1.16, "O3": -1.21, "O4": -1.15}, "mean_basin_volumes_Å3": {"Cs": 37.7, "Cu": 20.5, "O": 15.0}}, "ground_state": {"method": "r²SCAN", "program": "our DFT code", "energy_above_hull_meV_per_atom": 0, "magnetic_order": "none"}, "run_times": {"this_property": ["Our DFT code, r²SCAN single point with Bader charges (48 atoms, 36 k-points): 93 s on 16 vCPUs (Intel Xeon)."]}}